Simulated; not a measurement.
{"formula": "YTiO3Br", "space_group": "C2/m", "property": "relaxed structure and formation energy", "method": {"name": "r²SCAN", "program": "dft", "known_error": "On oxides and halides in our tests, it missed measured formation enthalpies by 0.07 eV per atom and volumes by 1% on average. Its competing phases and elements may have used any of our builds. Put on one zero, their energies agreed within 0.13 meV per atom in nine of ten, but about one magnetic run in fifty ended in another state."}, "notes": ["A learned potential took the relaxation's first steps, and DFT finished it. No distortion of lower symmetry was looked for, except any that an order of spins or orbitals brings, so the crystal may be unstable against one.", "The hull is built from a list of measured and predicted phases of these elements, in the same method. Most of those were relaxed by a learned potential and then loosely by DFT, which in a few left the potential's cell as it was.", "In our tests the cohesive energies of 22 transition metals missed by 0.4 eV per atom on average, and a compound carries its elements' errors in proportion.", "A label such as O1 counts that element's sites, in the structure's order.", "Our list of phases has no other structure of this formula, so none was compared.", "In a wide-gap oxide of Ti, V, Nb, Ta, Mo or W, the gap in r²SCAN is typically 0 to 15% below the measured edge of absorption, by our tests."], "structure": {"cell": {"a": 9.83, "b": 3.91, "c": 10.25, "beta": 106.34}, "sites": [["Y", "4i", 0.2236, 0, 0.2183], ["Ti", "4i", 0.3803, 0, 0.5658], ["O", "4i", 0.1691, 0, 0.4387], ["O", "4i", 0.3447, 0, 0.7348], ["O", "4i", 0.4241, 0, 0.381], ["Br", "4i", 0.109, 0, 0.9]], "relaxed_in": "r²SCAN", "before_relaxation": {"source": "a guess, made by putting other elements into another crystal's structure, and relaxing or resizing it with learned potentials", "space_group": "C2/m", "cell": {"a": 9.833, "b": 3.926, "c": 10.232, "beta": 106.25}, "sites": [["Y", "4i", 0.2239, 0, 0.2187], ["Ti", "4i", 0.3802, 0, 0.566], ["O", "4i", 0.1693, 0, 0.4384], ["O", "4i", 0.3446, 0, 0.7351], ["O", "4i", 0.4241, 0, 0.381], ["Br", "4i", 0.1096, 0, 0.9012]]}}, "values": {"formation_energy_eV_per_atom": -3.284, "energy_above_hull_meV_per_atom": 0, "cohesive_energy_eV_per_atom": 6.39, "band_gap_eV": 3.31, "gap_is_direct": false, "least_direct_gap_eV": 3.33, "density_g_per_cm3": 4.65, "volume_Å3_per_atom": 15.75, "magnetic_order": "none", "dimensions_of_bonding": 3, "is_polar": false, "nearest_neighbours_Å": {"Ti–O": 1.85, "Y–O": 2.16, "Y–Br": 3.02}, "neighbours": {"Y": "4 O (2 at 2.16, 1 at 2.19 and 1 at 2.46 Å) and 4 Br (2 at 3.02, 1 at 3.14 and 1 at 3.15 Å) [distorted YO₄Br₄ triangular dodecahedron]", "Ti": "6 O at 1.85 to 2.12 Å [TiO₆ octahedron, uneven bonds, angles 78 to 103°]", "O1": "3 Ti (2 at 2.01 and 1 at 2.12 Å) and 1 Y at 2.46 Å", "O2": "1 Ti at 1.86 Å and 2 Y at 2.16 Å", "O3": "2 Ti at 1.85 and 2.06 Å and 1 Y at 2.19 Å", "Br": "4 Y (2 at 3.02, 1 at 3.14 and 1 at 3.15 Å)"}, "shortest_distances_of_other_pairs_Å": {"Ti–Ti": 3.02, "Y–Ti": 3.32, "Y–Y": 3.91}, "lowest_mixture_of_other_formulas": [{"formula": "TiO2", "space_group": "I4_1/amd", "share_of_atoms": 0.5, "formation_energy_eV_per_atom": -3.326, "structure_is_from": "the Materials Project"}, {"formula": "YOBr", "space_group": "P4/nmm", "share_of_atoms": 0.5, "formation_energy_eV_per_atom": -3.231, "structure_is_from": "the Materials Project"}], "energy_above_that_mixture_meV_per_atom": -5}, "notes_on_the_results": {"notes": ["Through its 4 O and 4 Br, Y shares edges with 5 Y and 3 Ti, and corners with 4 Y and 1 Ti. Through its 6 O, Ti shares edges with 3 Y and 3 Ti, and corners with 1 Y and 2 Ti (Ti–O–Ti 153°).", "The formation energy is relative to hcp Y (ferromagnetic in r²SCAN, unlike the real metal; the moments lower that metal by about 40 meV per Y atom), ω-Ti (lower in r²SCAN than its usual form), O₂ molecules and solid Br₂.", "The TiO₂ in the mixture lies 14 meV per atom below its usual form, which is in space group P4_2/mnm (COD 9001681).", "The relaxed crystal is itself among the listed phases, one built by analogy with a form of DyTiO₃Cl.", "No moments survive from a start with parallel spins.", "The band gap is indirect, from a point near k = (0.53, 0.03, −0.58) to the zone-boundary point k = (1, 0, 0). The least direct gap lies at a point near k = (0.58, 0, −0.58). Here k is in the reciprocal axes of the conventional cell."]}, "run_times": {"relaxation_and_ground_state": ["The learned potential PET-MAD, first guess at the structure, which DFT may not use (12 atoms): 12 s on 4 vCPUs (AMD EPYC).", "r²SCAN single point, 2 runs (12 atoms): 18 s (200 k-points) and 20 s (48 k-points, spin-polarised) on 4 vCPUs (Intel Xeon).", "r²SCAN relaxation (12 atoms, 48 k-points, 6 steps): 20 s on 4 vCPUs (Intel Xeon).", "r²SCAN single point with band energies (12 atoms, 48 k-points, bands at 106 k-points): 9 s on 16 vCPUs (Intel Xeon).", "r²SCAN single point with band energies (12 atoms, 48 k-points, bands at 18 k-points): 14 s on 4 vCPUs (Intel Xeon).", "Together these used 8.0 vCPU-minutes."]}}